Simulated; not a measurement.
{"film": "fluorosilicate glass (SiOF) with 7% F", "guest": "Zn", "charge": "0", "method": "Plane-wave PAW DFT in our DFT code, at Γ, in fixed periodic cells with one added atom of the guest. Many starts were proposed by a learned potential, and r²SCAN found every structure here, with a cutoff of 330 eV, coarse grids and a held total spin. Energies are single points at those structures, with a free spin and the program's search for lower electronic states, in r²SCAN, r²SCAN+rVV10 and PBEsol at 570 eV, and in HSE06 and DD-PBE0 at 510 eV. (The cutoffs are smooth, and the program's warnings quote their upper ends, 10% higher.) Another method may prefer another site, spin or path than r²SCAN's. DD-PBE0 is PBE0 with 1/ε∞ of exact exchange, here 0.48. A full shell with a wide gap was tested for a magnetic state only in r²SCAN. There is no spin–orbit coupling, and no thermal or zero-point term. A cell's highest filled and lowest empty Kohn–Sham levels are given where they lie at the guest, shifted for its images, which can put them outside the gap.", "cells": "The film is modelled by 5 periodic cells, with no surface, which were chosen from 12 for a low energy and a wide gap. Each was built from chosen groups, with no dangling bond, by Wooten, Winer and Weaire's bond switching on our own rough springs, at a chosen 2.1 g/cm³, so its chemistry is assumed, and a deposited film has more defects. The learned potential PET-MAD-S 1.6 then relaxed each, with or without a brief anneal, and kept whichever of 50 or more local disturbances lowered it, and r²SCAN+rVV10 relaxed it to zero stress. This record uses 3 of them.", "check_against_measurements": "This film and charge haven't been checked. In the method's main check, which it missed, singly charged ions' barriers in SiO₂ and As₂Se₃ were about a quarter too low. Six looser comparisons were from 56% too low to 31% too high, and four disputed or doubtful measurements were missed by factors of 2 to 9.", "known_errors": "Cells' barriers scatter by a median 21% of their mean. A missed chain leaves a barrier too high, and a missed site too low. Searched twice as hard from another seed, 11 barriers under 2.8 eV moved by a mean of 7% (37% at worst). Higher ones are usually too high: 11 moved by a mean of 12% (39% at worst), mostly downwards. The RPA, at r²SCAN's structures, differed from 113 full shells' barriers by a mean of 4%, and VASP's r²SCAN from 14 barriers by 1%. In cells four times as large, 9 barriers at charge +1 moved by a mean of 1.4%, and 3 other saddles weren't found again. Real films have rarer and deeper traps, and other defects, than a few small cells do.", "film_alone": {"atoms_in_a_cell": {"Si": 36, "F": 8, "O": 68}, "density_g_per_cm3": 2.2, "r²SCAN_permittivity_at_Γ_as_a_median_of_three_cells": {"static": 3.58, "optical": 2.07}, "gap_at_Γ_eV": {"r²SCAN": 6.57, "r²SCAN+rVV10": 6.45, "PBEsol": 5.86, "HSE06": 7.68, "DD-PBE0": 10.86}}, "definitions": "A cell's barrier is the highest top on the lowest chain of hops found that takes the guest from its lowest site to a site at least 10 Å away, and counts from the lowest site. The search, in r²SCAN, pulled the guest from the low sites in many directions, ran elastic bands between some of them, converged the saddles that mattered, and relaxed to both sides of each. The other methods were run only at the first site and r²SCAN's one or two highest tops, so they can miss their own highest. It's that atom's own barrier, with no field and no other defect. The charge is the whole cell's, and the barrier has no correction for its images. The film's strain energy is that of its atoms as they stand, with the guest taken away, over the untouched film. Its lasting change compares the last site with the first, each emptied and relaxed. Two of the film's atoms count as bonded up to 0.33 Å over their covalent radii's sum, unless both are Si, Ge, B or P and they share two or more N, O or C neighbours. A bond is listed as broken or made only if their distance also changes by over 0.5 Å, and a metal's contacts with metals, Si or Ge aren't listed.", "this_charge's_mean_energy_over_the_stablest_at_mid-gap_eV": {"r²SCAN": 0.0, "HSE06": 0.0}, "mean_barrier_eV": {"r²SCAN": 1.07, "r²SCAN+rVV10": 1.05, "PBEsol": 0.86, "HSE06": 1.22, "DD-PBE0": 1.27}, "methods_spread_percent_of_r²SCAN's": 38, "methods_agree_on_the_cells'_order": true, "rates": {"about": "log₁₀ of the rate a second of such a move, from each method's mean barrier, with an assumed prefactor of 10¹³ a second, no field, and the film and the charge unchanged. An error of 0.2 eV is 1.5 powers of ten at 400 °C.", "100 °C": {"r²SCAN": -1.5, "r²SCAN+rVV10": -1.2, "PBEsol": 1.4, "HSE06": -3.5, "DD-PBE0": -4.2, "r²SCAN's_slowest_and_fastest_cells": [-2.8, 0.5]}, "400 °C": {"r²SCAN": 5.0, "r²SCAN+rVV10": 5.1, "PBEsol": 6.6, "HSE06": 3.9, "DD-PBE0": 3.5, "r²SCAN's_slowest_and_fastest_cells": [4.2, 6.1]}}, "by_cell": {"cell 1": {"search": "154 pulls and 5 bands met 33 sites and 8 converged saddles, in 3,559 force calls, until nothing was left to try.", "barrier_eV": {"r²SCAN": 1.12, "r²SCAN+rVV10": 1.11, "PBEsol": 0.88, "HSE06": 1.24, "DD-PBE0": 1.31}, "r²SCAN": {"lowest_site": {"film's_bonds_changed": "none", "neighbours_Å": "none (the nearest is F at 3.06)", "guest's_Bader_charge_e": 0.11, "cell's_moment_μB": 0, "highest_filled_level": {"over_the_film's_valence_edge_eV": 2.73, "share_on_the_guest": 0.81}, "film's_strain_energy_eV": 0.01, "atoms_within_3.6_Å_of_the_guest_xyz": "F -0.74 2.58 -1.47; O -3.08 0.02 1.31; O -1.71 -2.16 1.92; O 2.55 1.19 -1.86; O -1.26 -2.99 -1.07; O 3.39 -0.95 -0.58"}, "highest_top": {"distance_from_the_lowest_site_Å": 3.1, "film's_bonds_changed_since_then": "none", "neighbours_Å": "none (the nearest is O at 2.60)", "guest's_Bader_charge_e": 0.14, "cell's_moment_μB": 0, "highest_filled_level": {"over_the_film's_valence_edge_eV": 3.3, "share_on_the_guest": 0.67}, "film's_strain_energy_eV": 0.36, "atoms_within_3.6_Å_of_the_guest_xyz": "O -0.07 1.26 2.28; O 1.69 -1.99 -0.99; O 0.17 -0.58 -2.74; O -1.42 1.53 -2.01; O 1.23 -1.05 2.41; Si 0.53 -2.05 -2.13; O -1.20 2.74 0.31; Si 0.06 -0.16 3.06; O -0.80 -2.68 -1.53; Si -1.11 0.36 -3.07; Si -0.95 2.55 1.89; O -1.52 -2.83 1.06; O -1.33 -0.98 2.96; Si -2.15 2.55 -0.99"}, "hops": [{"top_eV": 1.12, "neighbours_at_the_top_Å": "none (the nearest is O at 2.60)", "next_site_eV": 0.25, "neighbours_there_Å": "none (the nearest is O at 2.97)", "guest_moves_Å": 9.0, "film's_largest_move_Å": 0.3, "lesser_sites_passed": 1}, {"top_eV": 0.62, "neighbours_at_the_top_Å": "none (the nearest is O at 2.74)", "next_site_eV": 0.0, "neighbours_there_Å": "none (the nearest is F at 3.06)", "guest_moves_Å": 5.1, "film's_largest_move_Å": 0.3}], "film's_bonds_changed_at_the_end": "none", "lasting_change_in_the_film_eV": 0.0}}, "cell 2": {"search": "58 pulls and 0 bands met 36 sites and 4 converged saddles, in 1,641 force calls, until nothing was left to try.", "barrier_eV": {"r²SCAN": 0.93, "r²SCAN+rVV10": 0.91, "PBEsol": 0.77, "HSE06": 1.05, "DD-PBE0": 1.06}, "r²SCAN": {"lowest_site": {"film's_bonds_changed": "none", "neighbours_Å": "none (the nearest is F at 3.10)", "guest's_Bader_charge_e": 0.1, "cell's_moment_μB": 0, "highest_filled_level": {"over_the_film's_valence_edge_eV": 2.81, "share_on_the_guest": 0.81}, "film's_strain_energy_eV": 0.02, "atoms_within_3.6_Å_of_the_guest_xyz": "F 1.54 -2.25 1.46; O -0.92 -2.39 -1.99; O -0.23 3.18 0.63; O -2.22 -0.21 -2.61; O -2.04 1.87 2.07"}, "highest_top": {"distance_from_the_lowest_site_Å": 4.6, "film's_bonds_changed_since_then": "none", "neighbours_Å": "none (the nearest is O at 2.75)", "guest's_Bader_charge_e": 0.13, "cell's_moment_μB": 0, "highest_filled_level": {"over_the_film's_valence_edge_eV": 3.15, "share_on_the_guest": 0.7}, "film's_strain_energy_eV": 0.45, "atoms_within_3.6_Å_of_the_guest_xyz": "O -2.02 1.16 1.45; O 1.30 -1.62 -1.87; O -0.65 -0.70 2.68; O -1.35 2.42 -0.75; F 2.63 -1.15 0.29; Si 2.61 -0.90 -1.27; Si -2.14 -0.18 2.33; O 2.67 0.66 -1.64; Si -2.58 1.93 0.16; Si 0.29 -1.70 -3.12; O -2.93 -1.35 1.54"}, "hops": [{"top_eV": 0.93, "neighbours_at_the_top_Å": "none (the nearest is O at 2.75)", "next_site_eV": 0.15, "neighbours_there_Å": "none (the nearest is O at 3.06)", "guest_moves_Å": 8.6, "film's_largest_move_Å": 0.3}, {"top_eV": 0.84, "neighbours_at_the_top_Å": "none (the nearest is O at 2.69)", "next_site_eV": 0.0, "neighbours_there_Å": "none (the nearest is F at 3.10)", "guest_moves_Å": 6.0, "film's_largest_move_Å": 0.3}], "film's_bonds_changed_at_the_end": "none", "lasting_change_in_the_film_eV": 0.0}}, "cell 3": {"search": "303 pulls and 13 bands met 45 sites and 16 converged saddles, in 7,234 force calls, of which the last 3,711 gained little or nothing.", "barrier_eV": {"r²SCAN": 1.17, "r²SCAN+rVV10": 1.13, "PBEsol": 0.94, "HSE06": 1.36, "DD-PBE0": 1.42}, "r²SCAN": {"lowest_site": {"film's_bonds_changed": "none", "neighbours_Å": "none (the nearest is O at 3.24)", "guest's_Bader_charge_e": 0.09, "cell's_moment_μB": 0, "highest_filled_level": {"over_the_film's_valence_edge_eV": 2.67, "share_on_the_guest": 0.82}, "film's_strain_energy_eV": 0.01, "atoms_within_3.6_Å_of_the_guest_xyz": "O -2.29 -1.60 1.65; O 1.89 2.48 0.99; O 1.97 -2.10 -1.72; F -0.10 -2.95 1.75; F -1.56 2.42 -1.95; O 0.05 -1.26 -3.26"}, "highest_top": {"distance_from_the_lowest_site_Å": 7.5, "film's_bonds_changed_since_then": "none", "neighbours_Å": "none (the nearest is F at 2.62)", "guest's_Bader_charge_e": 0.15, "cell's_moment_μB": 0, "highest_filled_level": {"over_the_film's_valence_edge_eV": 3.21, "share_on_the_guest": 0.66}, "film's_strain_energy_eV": 0.38, "atoms_within_3.6_Å_of_the_guest_xyz": "F -2.11 -1.55 0.19; O -0.69 1.34 2.16; O 2.71 0.24 -0.62; O -1.44 -0.77 -2.34; O 1.97 1.12 1.80; O 1.08 -0.07 -2.71; Si -1.87 -1.95 -1.32; Si 0.75 1.14 2.86; Si 2.82 1.42 0.47; O -2.98 1.14 0.90; F 1.41 -3.05 0.04; Si 2.58 -0.25 -2.15; Si -2.26 0.96 2.34; Si -0.36 -0.22 -3.43; O -0.78 -3.14 -1.38; F 2.27 2.77 -0.14"}, "hops": [{"top_eV": 0.47, "neighbours_at_the_top_Å": "none (the nearest is F at 2.54)", "next_site_eV": 0.11, "neighbours_there_Å": "none (the nearest is F at 2.92)", "guest_moves_Å": 5.8, "film's_largest_move_Å": 0.3}, {"top_eV": 1.17, "neighbours_at_the_top_Å": "none (the nearest is F at 2.62)", "next_site_eV": 0.92, "neighbours_there_Å": "none (the nearest is F at 2.62)", "guest_moves_Å": 4.4, "film's_largest_move_Å": 0.5}, {"top_eV": 1.1, "neighbours_at_the_top_Å": "none (the nearest is F at 2.65)", "next_site_eV": 0.43, "neighbours_there_Å": "none (the nearest is O at 3.07)", "guest_moves_Å": 4.2, "film's_largest_move_Å": 1.6, "lesser_sites_passed": 1}], "film's_bonds_changed_at_the_end": "none", "lasting_change_in_the_film_eV": 0.31}}}, "run_times": ["further relaxations at one charge, in r²SCAN at the searches' cutoff, in our DFT code, 3 runs (113 atoms): 1,027 to 1,463 s each on 8 vCPUs (AMD EPYC).", "a stretch of the search for hops, in r²SCAN at the searches' cutoff, in our DFT code, 4 runs (113 atoms): 907 to 7,322 s each on 8 vCPUs (AMD EPYC).", "single points in r²SCAN, with the search for lower states, in our DFT code, 7 runs (112 to 113 atoms): 50 to 899 s each on 8 vCPUs (AMD EPYC, Intel Xeon).", "single points in r²SCAN, then r²SCAN+rVV10, then PBEsol, with the search for lower states, in our DFT code, 8 runs (113 atoms): 59 to 125 s each on 8 vCPUs (AMD EPYC).", "single points in HSE06, then DD-PBE0, with the search for lower states, in our DFT code, 5 runs (113 atoms): 14 to 18 s each on one H200.", "relaxations of the film with the guest taken out, in r²SCAN at the searches' cutoff, in our DFT code, 3 runs (112 atoms): 87 to 177 s each on 4 vCPUs (AMD EPYC, Intel Xeon).", "a stretch of the search for hops, in r²SCAN at the searches' cutoff, in our DFT code (113 atoms): 4,673 s on 16 vCPUs (AMD EPYC).", "single points in HSE06, then DD-PBE0, with the search for lower states, in our DFT code, 3 runs (113 atoms): 122 to 296 s each on 16 vCPUs (AMD EPYC, Intel Xeon)."]}